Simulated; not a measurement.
{"formula": "MgZr2Cu3", "space_group": "P-3m1", "property": "electric field gradients and quadrupole couplings", "method": {"name": "r²SCAN", "program": "dft", "known_error": "In our tests on 74 crystals, none a known magnet or with a U, 83 quadrupole couplings lay typically 10% from the measured ones, but small ones can be far off, and in four salts with nearly degenerate d orbitals Fe's Mössbauer splittings were mostly 1.6 to 3 times too large."}, "notes": ["The gradients are for atoms at rest. Vzz is the tensor's principal value of largest size. A coupling is the size of eQVzz/h, for the isotope's tabulated quadrupole moment Q (Stone, IAEA, INDC(NDS)-0833, 2021). A site's number counts its element's sites in the structure's order.", "The gradients are those of the magnetic state, whose order, uneven filling of the orbitals or slight distortion can give a site a gradient or an asymmetry that the structure's symmetry forbids. Where it makes a site's atoms differ, the largest is given. An NQR line leaves out the hyperfine field of that order, which would split it.", "The remaining notes are on the crystal's structure and ground state.", "r²SCAN can give a metal moments that are too large, or that the real one lacks, and can choose the wrong order."], "caution": "Some of these results are doubtful; see the notes after them.", "values": {"sites": {"Mg": {"Vzz_1e21_V_per_m2": 0.22, "asymmetry": 0.0, "isotope": "25Mg", "quadrupole_coupling_size_MHz": 1.07, "highest_NQR_line_MHz": 0.32}, "Zr1": {"Vzz_1e21_V_per_m2": 0.28, "asymmetry": 0.0, "isotope": "91Zr", "quadrupole_coupling_size_MHz": 1.18, "highest_NQR_line_MHz": 0.354}, "Zr2": {"Vzz_1e21_V_per_m2": -3.51, "asymmetry": 0.0, "isotope": "91Zr", "quadrupole_coupling_size_MHz": 14.9, "highest_NQR_line_MHz": 4.48}, "Zr3": {"Vzz_1e21_V_per_m2": -0.07, "asymmetry": 0.0, "isotope": "91Zr", "quadrupole_coupling_size_MHz": 0.31, "highest_NQR_line_MHz": 0.093}, "Cu1": {"Vzz_1e21_V_per_m2": -1.31, "asymmetry": 0.0, "Vzz_axis": "along c (towards a neighbouring Zr)", "isotope": "63Cu", "quadrupole_coupling_size_MHz": 6.99, "highest_NQR_line_MHz": 3.5}, "Cu2": {"Vzz_1e21_V_per_m2": -0.55, "asymmetry": 0.0, "Vzz_axis": "along c (along its bonds to Mg and Zr)", "isotope": "63Cu", "quadrupole_coupling_size_MHz": 2.93, "highest_NQR_line_MHz": 1.46}, "Cu3": {"Vzz_1e21_V_per_m2": 0.62, "asymmetry": 0.0, "Vzz_axis": "along c (along its bonds to Mg and Zr)", "isotope": "63Cu", "quadrupole_coupling_size_MHz": 3.3, "highest_NQR_line_MHz": 1.65}}}, "structure": {"cell": {"a": 4.522, "c": 11.195}, "sites": [["Mg", "2d", "1/3", "2/3", 0.1642], ["Zr", "1a", 0, 0, 0], ["Zr", "1b", 0, 0, 0.5], ["Zr", "2d", "1/3", "2/3", 0.676], ["Cu", "2c", 0, 0, 0.2476], ["Cu", "2d", "1/3", "2/3", 0.415], ["Cu", "2d", "1/3", "2/3", 0.9207]], "relaxed_in": "r²SCAN", "starting_structure": "a calculated one from the Alexandria database"}, "ground_state": {"method": "r²SCAN", "program": "dft", "energy_above_hull_meV_per_atom": 35, "magnetic_order": "antiferromagnetic"}, "notes_on_the_results": {"notes": ["By Löwdin's projections, Cu1's d orbitals hold 9.69 electrons, and dxy + dx²−y² − (dxz + dyz)/2 − dz² is +0.01, with z along the axis of Vzz; Cu2's d orbitals hold 9.67 electrons, and dxy + dx²−y² − (dxz + dyz)/2 − dz² is −0.01, with z along the axis of Vzz; Cu3's d orbitals hold 9.71 electrons, and dxy + dx²−y² − (dxz + dyz)/2 − dz² is 0.00, with z along the axis of Vzz. These counts move charge from anions to cations, so they compare only between sites with like neighbours, and to about 0.03 electron. A positive imbalance makes Vzz more positive, but uneven p orbitals, which aren't counted, often outweigh it.", "At Mg, Zr1, Zr2 and Zr3, a coarser mesh of k-points may change the gradient by up to a quarter, or by 0.04 × 10²¹ V/m² where it is small."]}, "run_times": {"this_property": ["r²SCAN single point with electric field gradients, 2 runs (24 atoms, spin-polarised): 51 s (288 k-points) and 98 s (576 k-points) on 16 vCPUs (AMD EPYC).", "r²SCAN single point (24 atoms, 288 k-points, spin-polarised): 70 s on 16 vCPUs (AMD EPYC).", "Together these used 58 vCPU-minutes."]}}